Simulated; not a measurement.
{"formula": "TlCuSb2S4", "space_group": "Cmcm", "property": "orbital make-up of the electronic states", "method": {"name": "r²SCAN, with Löwdin's projections of the states", "program": "our DFT code", "known_error": "In our tests on 61 crystals, our DFT code and VASP agreed within 0.05 eV on a centre and 1 point on a share nine times in ten, but another choice of orbitals often changes a share by 10 to 60% of itself, and typically moves a centre by 0.1 eV, or by 0.3 for an early metal's d and 0.7 for a metal's p."}, "notes": ["Our DFT code projects the states on free atoms' orbitals, made orthogonal by Löwdin's method, and our own script averages over energy, so counts and shares are approximate.", "A shell's centre is the mean energy of the middle 80% of its filled states, over all its element's atoms, and its marks are the means around their 10% and 90% points. Its count includes its share of the bonds, so a formally empty shell has one too.", "Energies are from the valence-band top, and states are counted down to −12 eV, or −17 for Tl 6s, Tl 6p, Sb 5s, Sb 5p and S 3p. A shell may have gaps between its marks, so its centre is a mean and needn't be a level. Weight in a distant band can pull a mark far out, and the centre too.", "The shares of the highest filled and the lowest empty state are means over any states that are degenerate with them. Those within 0.3 eV can differ, since a flatter band nearby can outweigh that state.", "The rest of the states lies in shells that aren't named, such as most elements' outer s, or in no orbital, as between the atoms. Most metals' empty p shells aren't projected on, so their neighbours' counts and shares take in part of that weight.", "These states are calculated without spin–orbit coupling, which would split Sb 5p and Tl 6p, and could mix or swap the make-up of the band edges.", "The remaining notes are on the crystal's structure and ground state.", "The ground state's two gaps alone don't show whether spin–orbit coupling has inverted the bands.", "r²SCAN puts Cu's and Ag's filled d levels too high, so such a compound's gap is typically 0.6 to 1.1 eV too narrow, and can close."], "values": {"filled_shells": {"Tl 6s": {"electrons_per_atom": 1.9, "centre_eV": -4.84, "lower_mark_eV": -6.3, "upper_mark_eV": -2.0}, "Tl 6p": {"electrons_per_atom": 0.9, "centre_eV": null, "lower_mark_eV": null, "upper_mark_eV": -1.2}, "Cu 3d": {"electrons_per_atom": 9.7, "centre_eV": -1.96, "lower_mark_eV": -3.8, "upper_mark_eV": -0.8}, "Sb 5s": {"electrons_per_atom": 1.9, "centre_eV": -8.58, "lower_mark_eV": -13.2, "upper_mark_eV": -1.5}, "Sb 5p": {"electrons_per_atom": 2.3, "centre_eV": null, "lower_mark_eV": null, "upper_mark_eV": -1.8}, "S 3p": {"electrons_per_atom": 4.7, "centre_eV": -3.38, "lower_mark_eV": -6.5, "upper_mark_eV": -0.9}}, "shares_within_0.3_eV_of_the_valence_band_top_percent": {"S 3p": 52, "Cu 3d": 28, "Sb 5s": 9, "Sb 5p": 4, "Tl 6p": 2, "Tl 6s": 2, "the rest": 4}, "shares_within_0.3_eV_of_the_conduction_band_bottom_percent": {"Sb 5p": 60, "S 3p": 11, "Tl 6p": 5, "Sb 5s": 2, "Cu 3d": 2, "the rest": 19}, "shares_of_the_highest_filled_state_percent": {"S 3p": 61, "Sb 5s": 18, "Cu 3d": 9, "Tl 6p": 6, "Sb 5p": 3, "the rest": 3}, "shares_of_the_lowest_empty_state_percent": {"Sb 5p": 60, "Tl 6p": 8, "S 3p": 5, "Cu 3d": 4, "Sb 5s": 2, "the rest": 21}}, "structure": {"cell": {"a": 3.971, "b": 13.342, "c": 14.11}, "sites": [["Tl", "4c", 0, 0.1025, 0.25], ["Cu", "4c", 0, 0.8377, 0.25], ["Sb", "8f", 0, 0.3654, 0.0584], ["S", "4a", 0, 0, 0], ["S", "4c", 0, 0.4193, 0.25], ["S", "8f", 0, 0.2633, 0.6093]], "relaxed_in": "r²SCAN", "starting_structure": "a calculated one from the Alexandria database"}, "ground_state": {"method": "r²SCAN", "program": "our DFT code", "energy_above_hull_meV_per_atom": 74, "magnetic_order": "none"}, "notes_on_the_results": {"notes": ["Part of Tl 6p lies far down, among the s bands, which pull its lower mark down to −13.9 eV, and can pull its centre too, which comes out at −5.20 eV, so neither is given as a value.", "Part of Sb 5p lies far down, among the s bands, which pull its lower mark down to −12.8 eV, and can pull its centre too, which comes out at −5.18 eV, so neither is given as a value."]}, "run_times": {"this_property": ["Our DFT code, r²SCAN single point with density of states (16 atoms, 192 k-points, 900-point k-mesh for the density of states): 58 s on 16 vCPUs (Intel Xeon)."]}}